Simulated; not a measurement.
{"formula": "Hf2V3Rh", "space_group": "R-3m", "property": "relaxed structure and formation energy", "method": {"name": "r²SCAN", "program": "dft", "known_error": "On alloys and other crystals with few anions or none in our tests, it missed measured formation enthalpies by 0.05 eV per atom and volumes by 1.5% on average. Its competing phases and elements may have used one too. Put on one zero, their energies agreed within 0.13 meV per atom in nine of ten, but about one magnetic run in fifty ended in another state."}, "notes": ["A learned potential took the relaxation's first steps, and DFT finished it. No distortion of lower symmetry was looked for, except any that an order of spins or orbitals brings, so the crystal may be unstable against one.", "The values with spin–orbit coupling rest on a further run, with no atom moved. All the others leave it out.", "The hull is built from a list of measured and predicted phases of these elements, in the same method. Most of those were relaxed by a learned potential and then loosely by DFT, which in a few left the potential's cell as it was.", "In our tests the cohesive energies of 22 transition metals missed by 0.4 eV per atom on average, and a compound carries its elements' errors in proportion.", "The states at the Fermi level are averaged over about 0.1 eV.", "The formation energy is relative to hcp Hf, bcc V and fcc Rh.", "Our list of phases has no other structure of this formula, so none was compared."], "values": {"formation_energy_eV_per_atom": -0.376, "energy_above_hull_meV_per_atom": 0, "cohesive_energy_eV_per_atom": 5.74, "band_gap_eV": 0.0, "states_at_fermi_level_per_eV_per_atom": 0.44, "unenhanced_sommerfeld_coefficient_mJ_per_K2_per_mol_of_atoms": 1.04, "density_g_per_cm3": 10.52, "volume_Å3_per_atom": 16.11, "magnetic_order": "none", "formation_energy_with_spin_orbit_eV_per_atom": -0.379, "band_gap_with_spin_orbit_eV": 0.0, "states_at_fermi_level_with_spin_orbit_per_eV_per_atom": 0.47, "dimensions_of_bonding": 3, "is_polar": false, "nearest_neighbours_Å": {"V–V": 2.57, "V–Rh": 2.58, "Hf–Rh": 3.01}, "neighbours": {"Hf": "3 Rh at 3.01 Å, 9 V (6 at 3.02 and 3 at 3.03 Å) and 4 Hf (3 at 3.15 and 1 at 3.17 Å)", "V": "4 V at 2.57 Å, 2 Rh at 2.58 Å and 6 Hf (4 at 3.02 and 2 at 3.03 Å) [icosahedron]", "Rh": "6 V at 2.58 Å and 6 Hf at 3.01 Å [icosahedron]"}, "lowest_mixture_of_other_formulas": [{"formula": "Hf2Rh", "space_group": "I4/mmm", "share_of_atoms": 0.5, "formation_energy_eV_per_atom": -0.641, "structure_is_by_analogy": true}, {"formula": "V", "share_of_atoms": 0.5}], "energy_above_that_mixture_meV_per_atom": -55}, "structure": {"cell": {"a": 5.135, "c": 12.703}, "sites": [["Hf", "6c", 0, 0, 0.375], ["V", "9d", 0.5, 0, 0.5], ["Rh", "3a", 0, 0, 0]], "relaxed_in": "r²SCAN", "before_relaxation": {"source": "a calculated one from the Alexandria database", "space_group": "R-3m", "cell": {"a": 5.141, "c": 12.841}, "sites": [["Hf", "6c", 0, 0, 0.375], ["V", "9d", 0.5, 0, 0.5], ["Rh", "3a", 0, 0, 0]]}}, "notes_on_the_results": {"notes": ["The relaxed crystal is itself among the listed phases, one from Alexandria.", "No lower state came from starting with parallel or opposed spins."]}, "run_times": {"relaxation_and_ground_state": ["The learned potential PET-OMat, first guess at the structure, which DFT may not use (6 atoms): 11 s on 4 vCPUs (AMD EPYC).", "r²SCAN single point, 9 runs: from 7 s (6 atoms, 432 k-points, light settings) to 27 s (6 atoms, 7×7×7 k-mesh, spin-polarised, light settings) on 4 vCPUs (AMD EPYC), summing to 2.0 min.", "r²SCAN single point, 3 runs (12 atoms, spin-polarised, light settings): from 13 s (200 k-points) to 35 s (216 k-points) on 16 vCPUs (AMD EPYC), summing to 77 s.", "r²SCAN relaxation (6 atoms, 7×7×7 k-mesh, 6 steps): 13 s on 4 vCPUs (AMD EPYC).", "r²SCAN single point with band energies (6 atoms, 8×8×8 k-mesh, bands at 247 k-points): 24 s on 4 vCPUs (AMD EPYC).", "r²SCAN single point with density of states (6 atoms, 6×6×6 k-mesh, 12×12×12 k-mesh for the density of states): 13 s on 4 vCPUs (AMD EPYC).", "r²SCAN+SOC single point with density of states (6 atoms, 6×6×6 k-mesh, 12×12×12 k-mesh for the density of states): 19 s on 16 vCPUs (AMD EPYC).", "Together these used 38 vCPU-minutes."]}}